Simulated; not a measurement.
{"formula": "LaMg", "space_group": "Pm-3m", "property": "relaxed structure and ground state", "method": {"name": "BLYP", "program": "dft", "in_general": "The crystal is relaxed with density functional theory in a plane-wave PAW code, using BLYP, a GGA functional, with spin. DFT starts from a learned potential's guess (PET-MAD or PET-OMat) where that lies near the starting structure, and from the starting structure too where the guess goes far. A few collinear magnetic orders are tried wherever a moment survives, and the relaxation keeps the starting symmetry unless such an order lowers it. All this is at 0 K, for perfectly ordered crystals, without zero-point energy, spin–orbit coupling, a Hubbard U or long-range dispersion forces."}, "structure": {"cell": {"a": 4.023}, "sites": [["La", "1a", 0, 0, 0], ["Mg", "1b", 0.5, 0.5, 0.5]], "relaxed_in": "BLYP", "starting_structure": "a measured one from the Crystallography Open Database", "before_relaxation": {"space_group": "Pm-3m", "cell": {"a": 3.97}, "sites": [["La", "1a", 0, 0, 0], ["Mg", "1b", 0.5, 0.5, 0.5]]}}, "values": {"volume_Å3_per_atom": 32.55, "density_g_per_cm3": 4.16, "formation_energy_eV_per_atom": -0.127, "band_gap_eV": 0.0, "magnetic_order": "none"}, "measured": ["Measured at an unlisted temperature: a = 3.970 Å (Iandelli and Palenzona, Journal of the Less-Common Metals 9, 1, 1965; COD 1523871). The relaxed volume is 4.1% larger."], "notes_on_the_results": {"notes": ["Relaxed LaMg: space group Pm-3m, 2 atoms in the primitive cell, 32.55 Å³ per atom, 4.16 g/cm³", "Neighbours: La has 8 Mg at 3.48 Å and 6 La at 4.02 Å. Mg has 8 La at 3.48 Å [cube].", "Formation energy: −0.127 eV per atom, from double hcp La (space group P6_3/mmc) and hcp Mg (space group P6_3/mmc).", "Magnetism: no moments. No lower state came from starting with parallel or opposed spins.", "Band gap (BLYP): none, so it is a metal. The density of states at the Fermi level, averaged over about 0.1 eV, is 1.18 per eV per atom."]}, "run_times": {"this_calculation": ["BLYP single point, 8 runs: from 4 s (2 atoms, 128 k-points, spin-polarised) to 7 s (4 atoms, 432 k-points, spin-polarised, light settings) on 4 vCPUs, summing to 39 s.", "BLYP relaxation, 2 runs (2 atoms): 5 s (1,458 k-points, 4 steps) and 5 s (3,456 k-points, 2 steps) on 4 vCPUs (Intel Xeon).", "BLYP single point with band energies (2 atoms, 686 k-points, bands at 140 k-points): 4 s on 4 vCPUs (Intel Xeon).", "Together these used 3.5 vCPU-minutes."]}}